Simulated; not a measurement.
{"formula": "CrMnGaC", "space_group": "P-3m1", "property": "relaxed structure and formation energy", "method": {"name": "r²SCAN", "program": "dft", "known_error": "On magnetic metals in our tests, it missed measured formation enthalpies by 0.08 eV per atom and volumes by 2% on average. Its competing phases and elements may have used one too. Put on one zero, their energies agreed within 0.13 meV per atom in nine of ten, but about one magnetic run in fifty ended in another state."}, "notes": ["A learned potential took the relaxation's first steps, and DFT finished it. No distortion of lower symmetry was looked for, except any that an order of spins or orbitals brings, so the crystal may be unstable against one.", "The hull is built from a list of measured and predicted phases of these elements, in the same method. Most of those were relaxed by a learned potential and then loosely by DFT, which in a few left the potential's cell as it was.", "In our tests the cohesive energies of 22 transition metals missed by 0.4 eV per atom on average, and a compound carries its elements' errors in proportion.", "The states at the Fermi level are averaged over about 0.1 eV.", "A label such as C1 counts that element's sites, in the structure's order.", "Our list of phases has no other structure of this formula, so none was compared.", "r²SCAN puts the magnetic metals Cr, Fe and Co too low in energy beside many of their compounds, so one that has been made can seem unstable, most of all where that element is among its competing phases. In our tests, the formation energies of CoSb, Co₂P, Zr₂Co, HfCo₂, FeGe, FeSi and Cr₃Si lay about 0.1 to 0.2 eV per atom above measured ones, but those of Pt's alloys with Cr or Fe (CrPt₃, FePt, FePt₃ and Fe₃Pt) lay about as far below.", "r²SCAN can give a metal moments that are too large, or that the real one lacks, and can choose the wrong order."], "caution": "Some of these results are doubtful; see the notes after them.", "values": {"formation_energy_eV_per_atom": -0.119, "energy_above_hull_meV_per_atom": 20, "cohesive_energy_eV_per_atom": 4.41, "band_gap_eV": 0.0, "states_at_fermi_level_per_eV_per_atom": 0.39, "unenhanced_sommerfeld_coefficient_mJ_per_K2_per_mol_of_atoms": 0.91, "density_g_per_cm3": 6.92, "volume_Å3_per_atom": 11.32, "magnetic_order": "antiferromagnetic", "kind_of_order_is_decided_in_this_method": true, "net_moment_μB_per_formula_unit": 0.0, "dimensions_of_bonding": 3, "is_polar": false, "nearest_neighbours_Å": {"Cr–C": 1.99, "Mn–C": 2.0, "Mn–Ga": 2.63}, "neighbours": {"Cr": "3 C at 1.99 Å, 3 Ga at 2.64 Å and 9 Cr (3 at 2.74 and 6 at 2.89 Å)", "Mn": "3 C at 2.00 Å, 3 Ga at 2.63 Å and 9 Mn (3 at 2.77 and 6 at 2.89 Å)", "Ga": "3 Mn at 2.63 Å, 3 Cr at 2.64 Å and 6 Ga at 2.89 Å [anticuboctahedron]", "C1": "6 Cr at 1.99 Å [CCr₆ octahedron]", "C2": "6 Mn at 2.00 Å [CMn₆ octahedron]"}, "lowest_mixture_of_other_formulas": [{"formula": "Cr2GaC", "space_group": "P6_3/mmc", "share_of_atoms": 0.5, "formation_energy_eV_per_atom": -0.105, "structure_is_from": "the Materials Project"}, {"formula": "Mn2GaC", "space_group": "P6_3/mmc", "share_of_atoms": 0.5, "formation_energy_eV_per_atom": -0.173, "structure_is_by_analogy": true}], "energy_above_that_mixture_meV_per_atom": 20}, "structure": {"cell": {"a": 2.887, "c": 12.54}, "sites": [["Cr", "2d", "1/3", "2/3", 0.0868], ["Mn", "2d", "1/3", "2/3", 0.4119], ["Ga", "2d", "1/3", "2/3", 0.75], ["C", "1a", 0, 0, 0], ["C", "1b", 0, 0, 0.5]], "relaxed_in": "r²SCAN", "before_relaxation": {"source": "a calculated one from the Open Quantum Materials Database", "space_group": "P-3m1", "cell": {"a": 2.885, "c": 12.413}, "sites": [["Cr", "2d", "1/3", "2/3", 0.0846], ["Mn", "2d", "1/3", "2/3", 0.4157], ["Ga", "2d", "1/3", "2/3", 0.7506], ["C", "1a", 0, 0, 0], ["C", "1b", 0, 0, 0.5]]}}, "notes_on_the_results": {"notes": ["Through its 3 C, Cr shares edges with 3 Cr, and corners with 9 Cr (Cr–C–Cr 93 to 180°). Through its 3 C, Mn shares edges with 3 Mn, and corners with 9 Mn (Mn–C–Mn 92 to 180°). That count leaves out Ga.", "The formation energy is relative to antiferromagnetic bcc Cr, antiferromagnetic δ-Mn (lower in r²SCAN than its usual form), α-Ga and graphite.", "In its magnetic order, a distortion strains the crystal by up to 0.7% and shifts atoms by up to 0.06 Å, which is averaged out in the structure that is given."]}, "run_times": {"relaxation_and_ground_state": ["The learned potential PET-OMat, first guess at the structure, which DFT may not use (8 atoms): 7 s on 4 vCPUs (Intel Xeon).", "r²SCAN single point, 14 runs (8 atoms): from 10 s (128 k-points, spin-polarised) to 36 s (972 k-points, spin-polarised) on 4 vCPUs (AMD EPYC), summing to 4.0 min.", "r²SCAN single point, 18 runs (spin-polarised): from 9 s (16 atoms, 392 k-points, light settings) to 80 s (32 atoms, 400 k-points) on 16 vCPUs (AMD EPYC), summing to 7.3 min.", "r²SCAN relaxation, 12 runs (spin-polarised): from 8 s (8 atoms, 441 k-points, 2 steps) to 75 s (32 atoms, 120 k-points, 8 steps) on 16 vCPUs (AMD EPYC), summing to 5.2 min.", "r²SCAN single point, 4 runs (16 atoms, spin-polarised, light settings): from 2.5 min (392 k-points) to 5.3 min (384 k-points) on 16 vCPUs (AMD EPYC), summing to 16 min.", "r²SCAN single point, 2 runs (8 atoms, 784 k-points, spin-polarised, light settings): 47 s to 5.0 min each on 4 vCPUs (AMD EPYC).", "r²SCAN single point with band energies (16 atoms, 800 k-points, bands at 362 k-points, spin-polarised): 61 s on 16 vCPUs (AMD EPYC).", "Together these used 8.5 vCPU-hours."]}}